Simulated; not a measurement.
{"formula": "EuGd2O4", "space_group": "Fd-3m", "property": "magnetic ground state among collinear orders", "method": {"name": "r²SCAN", "program": "dft", "known_error": "On compounds whose moments are Eu's in our tests, it told rightly whether a magnet has a net moment or is an antiferromagnet in 40 of 65, gave a net moment to 25 of the 51 antiferromagnets, and gave moments to all 6 that have no magnetic order. Its competing phases and elements may have used any of our builds. Put on one zero, their energies agreed within 0.13 meV per atom in nine of ten, but about one magnetic run in fifty ended in another state."}, "notes": ["The moments are spins alone, and a site's is that within a sphere whose radius is about 0.4 of its atom's shortest bond.", "r²SCAN can make the volume of a compound of divalent Eu 5% too small.", "r²SCAN puts europium's filled 4f states too high, so the real gap may be much wider than r²SCAN's."], "caution": "Some of these results are doubtful; see the notes after them.", "values": {"magnetic_order": "antiferromagnetic", "kind_of_order_is_decided_in_this_method": false, "net_moment_μB_per_formula_unit": 0.0, "site_moments_μB": {"Eu": [6.6, -6.6], "Gd": [6.86, -6.86], "O": [0.02, -0.02]}, "list_of_orders": [{"order": "the ground state's order (spins opposed in 2/3 of the Gd–Gd pairs at 3.49 Å and all of the Eu–Eu pairs at 4.27 Å)", "energy_meV_per_magnetic_atom": -3.6}, {"order": "spins opposed in 2/3 of the Gd–Gd pairs at 3.49 Å and half of the Eu–Eu pairs at 4.27 Å", "energy_meV_per_magnetic_atom": -3.2}, {"order": "spins opposed in half of the Gd–Gd pairs at 3.49 Å and all of the Eu–Eu pairs at 4.27 Å", "energy_meV_per_magnetic_atom": -2.8}, {"order": "parallel spins", "energy_meV_per_magnetic_atom": 0}, {"order": "Eu opposed to Gd", "energy_meV_per_magnetic_atom": 0.7}]}, "measured": ["Measured on EuGd2O4 (Pnma): saturation moment per atom 3 μB (powder, in a saturating field, DC magnetization down to 2 K)."], "structure": {"origin_choice": 2, "cell": {"a": 9.862}, "sites": [["Eu", "8a", 0.125, 0.125, 0.125], ["Gd", "16d", 0.5, 0.5, 0.5], ["O", "32e", 0.2647, 0.2647, 0.2647]], "relaxed_in": "r²SCAN", "starting_structure": "a calculated one from the Open Quantum Materials Database"}, "ground_state": {"method": "r²SCAN", "program": "dft", "energy_above_hull_meV_per_atom": 36}, "notes_on_the_results": {"notes": ["By their coarse meshes of k-points, the list's energies can be several meV off.", "Another structure of this formula, one built by analogy with a form of EuY₂O₄, in space group Pnma, lies 12 meV per atom below the crystal.", "The magnetic order is undecided, since the lowest states are too close to rank with confidence. One of them has a net moment of 7.0 μB per formula unit, and the values are for another. Spins are opposed in 2/3 of the Gd–Gd pairs at 3.49 Å and in half of the Eu–Gd pairs at 4.09 Å. The spins form (100) layers 1.2 Å apart, two up and two down.", "This is the lowest state found from nine collinear starts. The list's distances and energies, per Eu or Gd atom, are from rougher runs with fewer k-points, on the structure relaxed from parallel spins. With the full k-points, and relaxed only where that promised a gain, this state lies 3.6 meV per Eu or Gd atom below parallel spins. Relaxing this order promised next to no gain, so its structure is the one to which the parallel start relaxed. The gap depends on the order: in r²SCAN and on the same k-points, another state, with a net moment of 7.0 μB per formula unit, has a gap that is 0.15 eV narrower. The list leaves out further states, from −2.6 up."]}}